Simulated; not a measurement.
{"formula": "C4H14N2O10Te2V2", "space_group": "P2_1/c", "property": "orbital make-up of the electronic states", "method": {"name": "r²SCAN+U+rVV10 (U = 1 eV on V), with Löwdin's projections of the states", "program": "our DFT code", "known_error": "In our tests on eleven compounds of Cr to Ni, VASP's U, which acts on other orbitals than our DFT code's, gave the d states 1 to 9 points more of the valence edge, in one made the lowest empty state another band's, and moved the d states' centre up by up to 0.4 eV and the anion's p down by up to 0.6 in the five where those were compared, while another choice of orbitals often changes a share by 10 to 60% of itself."}, "notes": ["Our DFT code projects the states on free atoms' orbitals, made orthogonal by Löwdin's method, and our own script averages over energy, so counts and shares are approximate.", "A shell's centre is the mean energy of the middle 80% of its filled states, over all its element's atoms, and its marks are the means around their 10% and 90% points. Its count includes its share of the bonds, so a formally empty shell has one too.", "What a shell has below the lowest energy that is counted, as in the 2s bands of N, O and F, is left out, so its count can be short.", "Energies are from the valence-band top, and states are counted down to −12 eV, or −17 for Te 5s. A shell may have gaps between its marks, so its centre is a mean and needn't be a level. Weight in a distant band can pull a mark far out, and the centre too.", "The U lowers the filled states of the shell that it acts on and raises the empty ones, so these figures depend on its size.", "The shares of the highest filled and the lowest empty state are means over any states that are degenerate with them. Those within 0.3 eV can differ, since a flatter band nearby can outweigh that state.", "The rest of the states lies in shells that aren't named, such as most elements' outer s, or in no orbital, as between the atoms. Most metals' empty p shells aren't projected on, so their neighbours' counts and shares take in part of that weight.", "These states are calculated without spin–orbit coupling, which would split Te 5p.", "The remaining notes are on the crystal's structure and ground state.", "Another structure of this formula may hold other molecules, as an isomer does, and then isn't a form of the same compound.", "In our tests on oxides, the gap in r²SCAN with a U missed measured ones by 0.5 eV on average, and was about as often too wide as too narrow."], "caution": "The crystal's structure or ground state is in some doubt; see the notes after the results.", "structure": {"cell": {"a": 12.424, "b": 5.151, "c": 11.207, "beta": 114.63}, "sites": [["N", "4e", 0.181, 0.2418, 0.4823], ["H", "4e", 0.0032, 0.1358, 0.3726], ["H", "4e", 0.063, 0.1389, 0.7966], ["H", "4e", 0.063, 0.703, 0.4522], ["H", "4e", 0.0794, 0.0771, 0.1421], ["H", "4e", 0.182, 0.1407, 0.5629], ["H", "4e", 0.2227, 0.1325, 0.4362], ["H", "4e", 0.2311, 0.0925, 1.019], ["V", "4e", 0.3108, 0.6656, 0.2799], ["C", "4e", 0.0068, 0.5306, 0.437], ["C", "4e", 0.0579, 0.1912, 0.8882], ["O", "4e", 0.1878, 0.5017, 0.2098], ["O", "4e", 0.2925, 0.5689, 0.8523], ["O", "4e", 0.3134, 0.6828, 0.624], ["O", "4e", 0.3815, 0.022, 0.9486], ["O", "4e", 0.462, 0.532, 0.2812], ["Te", "4e", 0.4516, 0.7214, 0.5917]], "relaxed_in": "r²SCAN+U+rVV10 (U = 1 eV on V)", "starting_structure": "a measured one from the Crystallography Open Database"}, "values": {"filled_shells": {"N 2p": {"electrons_per_atom": 3.9, "centre_eV": -6.79, "lower_mark_eV": -8.6, "upper_mark_eV": -3.2}, "H 1s": {"electrons_per_atom": 0.6, "centre_eV": -5.31, "lower_mark_eV": -9.1, "upper_mark_eV": -2.2}, "V 3d": {"electrons_per_atom": 2.9, "centre_eV": -2.89, "lower_mark_eV": -4.7, "upper_mark_eV": -1.6}, "C 2p": {"electrons_per_atom": 3.0, "centre_eV": -4.34, "lower_mark_eV": -8.1, "upper_mark_eV": -2.0}, "O 2p": {"electrons_per_atom": 4.9, "centre_eV": -2.25, "lower_mark_eV": -5.1, "upper_mark_eV": -0.5}, "Te 5s": {"electrons_per_atom": 1.4, "centre_eV": -7.86, "lower_mark_eV": -10.2, "upper_mark_eV": -0.7}, "Te 5p": {"electrons_per_atom": 1.8, "centre_eV": -4.11, "lower_mark_eV": -5.9, "upper_mark_eV": -0.8}}, "shares_within_0.3_eV_of_the_valence_band_top_percent": {"O 2p": 79, "Te 5p": 8, "Te 5s": 8, "V 3d": 1, "N 2p": 1, "the rest": 2}, "shares_within_0.3_eV_of_the_conduction_band_bottom_percent": {"V 3d": 69, "O 2p": 21, "Te 5p": 6, "the rest": 3}, "shares_of_the_highest_filled_state_percent": {"O 2p": 73, "Te 5p": 11, "Te 5s": 11, "V 3d": 1, "the rest": 3}, "shares_of_the_lowest_empty_state_percent": {"V 3d": 72, "O 2p": 19, "Te 5p": 5, "the rest": 3}}, "ground_state": {"method": "r²SCAN+U+rVV10", "program": "our DFT code", "energy_above_hull_meV_per_atom": 175, "magnetic_order": "none"}, "notes_on_the_results": {"notes": ["The remaining notes are on the crystal's structure and ground state.", "Another structure of this formula, a measured one (COD 4315628) in space group P-1, lies 5 meV per atom below the crystal."]}, "run_times": {"this_property": ["Our DFT code, r²SCAN+U+rVV10 single point with density of states (68 atoms, 45 k-points, 330-point k-mesh for the density of states): 3.6 min on 16 vCPUs (AMD EPYC)."]}}